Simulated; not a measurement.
{"formula": "Sr2WO5", "space_group": "C2/c", "property": "Seebeck coefficient against doping and temperature", "of": {"carriers": "holes"}, "method": {"name": "Boltzmann equation at a constant relaxation time, on HSE06's bands with spin–orbit coupling, as our own script fitted them to its levels and r²SCAN's", "program": "The DFT code and BoltzTraP2 26.3.1", "known_error": "In our only tests with gaps over 1 eV in r²SCAN, on three oxides and TiCoSb, whose gaps reach 2.2 eV, it fell short of all 14 measured coefficients, typically by a third."}, "notes": ["BoltzTraP2 interpolated the bands from 237 k-points that symmetry leaves distinct, and misses further points near the edges by about 2 meV.", "Each mass is that of one parabolic band with as many holes and the same conductivity or Seebeck coefficient.", "The values without an axis are for grains of all orientations side by side. In so low a symmetry the axes are the conductivity's principal ones, which are found anew at each doping and temperature.", "While one sign of carrier conducts, the coefficient depends on how the relaxation time changes with energy, and not on its length. The second set of values has scattering in proportion to the density of states, which in doped crystals missed measurements by more, nearly always falling short, and sometimes had the wrong sign.", "Doping only moves the Fermi level in the static crystal's bands, which is crude at 10²¹ per cm³. Phonon drag and polarons are left out, and whether the crystal can be so doped or so heated isn't calculated.", "The remaining notes are on the crystal's structure and ground state.", "The gap in r²SCAN is typically 20 to 30% too narrow, by our tests."], "caution": "Some of these results are doubtful; see the notes after them.", "structure": {"cell": {"a": 11.365, "b": 5.675, "c": 7.717, "beta": 109.68}, "sites": [["Sr", "8f", 0.172, 0.474, 0.3356], ["W", "4a", 0, 0, 0], ["O", "4e", 0, 0.0697, 0.25], ["O", "8f", 0.1267, 0.2361, 0.5881], ["O", "8f", 0.129, 0.2256, 0.0394]], "relaxed_in": "r²SCAN", "starting_structure": "a calculated one from the Alexandria database"}, "values": {"net_doping_per_cm3": [1e+18, 1e+19, 1e+20, 1e+21], "seebeck_coefficient_microvolt_per_K": {"300 K": [612, 414, 221, 69], "600 K": [697, 499, 303, 126], "900 K": [752, 554, 357, 172]}, "seebeck_coefficient_with_scattering_by_density_of_states_microvolt_per_K": {"300 K": [563, 366, 179, 37], "600 K": [645, 447, 251, 72], "900 K": [692, 494, 297, 107]}, "seebeck_coefficient_by_axis_microvolt_per_K": {"best conducting": {"300 K": [615, 417, 225, 74], "600 K": [703, 505, 309, 130], "900 K": [757, 559, 361, 175]}, "second": {"300 K": [607, 409, 216, 62], "600 K": [685, 487, 290, 109], "900 K": [731, 533, 336, 146]}, "third": {"300 K": [616, 418, 224, 70], "600 K": [720, 522, 327, 172], "900 K": [809, 611, 416, 241]}}, "conductivity_over_relaxation_time_1e18_per_ohm_m_s": {"300 K": [0.015, 0.15, 1.5, 13], "600 K": [0.013, 0.13, 1.3, 11], "900 K": [0.011, 0.11, 1.1, 9.3]}, "conductivity_over_relaxation_time_by_axis_1e18_per_ohm_m_s": {"best conducting": {"300 K": [0.023, 0.23, 2.3, 22], "600 K": [0.021, 0.21, 2.1, 19], "900 K": [0.018, 0.18, 1.8, 16]}, "second": {"300 K": [0.018, 0.18, 1.8, 14], "600 K": [0.015, 0.15, 1.5, 12], "900 K": [0.012, 0.12, 1.1, 9.3]}, "third": {"300 K": [0.0029, 0.029, 0.29, 2.5], "600 K": [0.0028, 0.028, 0.28, 2.6], "900 K": [0.0028, 0.028, 0.28, 2.7]}}, "fermi_level_below_the_valence_band_top_eV": {"300 K": [-0.12, -0.06, 0.01, 0.13], "600 K": [-0.3, -0.18, -0.05, 0.11], "900 K": [-0.5, -0.32, -0.14, 0.07]}, "conductivity_mass_in_electron_masses": {"300 K": [1.9, 1.9, 1.9, 2.2], "600 K": [2.1, 2.2, 2.2, 2.5], "900 K": [2.6, 2.6, 2.7, 3.0]}, "seebeck_mass_in_electron_masses": {"300 K": [2.5, 2.5, 2.5, 2.4], "600 K": [2.4, 2.4, 2.4, 2.4], "900 K": [2.5, 2.5, 2.5, 2.5]}, "highest_power_factor_over_relaxation_time_1e10_W_per_m_K2_s": {"300 K": 8.2, "600 K": 19, "900 K": 27}, "doping_at_that_power_factor_per_cm3": {"300 K": 3e+20, "600 K": 6e+20, "900 K": 1e+21}, "seebeck_coefficient_at_that_power_factor_microvolt_per_K": {"300 K": 148, "600 K": 157, "900 K": 172}, "gap_of_these_bands_eV": 3.82}, "ground_state": {"method": "r²SCAN", "program": "dft", "energy_above_hull_meV_per_atom": 64, "magnetic_order": "none"}, "notes_on_the_results": {"notes": ["The bands are r²SCAN's, corrected by a fit to HSE06's own levels at 38 k-points. Near the edges the fit misses a point that is left out of it by about 2 meV, on average.", "The bands have a gap of 3.82 eV, against a gap of 2.81 eV in r²SCAN with spin–orbit coupling.", "Within 0.3 eV of their top, the valence bands have maxima at the zone-boundary point k = (1, 0, 0) (one valley). Here k is in the reciprocal axes of the conventional cell. Valleys with a barrier of under 15 meV between them count as one.", "The highest power factor is sought among the dopings of 10¹⁷ to 10²¹ per cm³ that give the coefficient the carriers' own sign, and leave the Fermi level within 0.5 eV of the gap. At 900 K it is still rising at one of those limits.", "The remaining notes are on the crystal's structure and ground state.", "The crystal lies 64 meV per atom above another structure of this formula, one from our own calculations in space group C2/m.", "Another structure of this formula, one from the Materials Project in space group Pnma, lies 51 meV per atom below the crystal."]}, "run_times": {"this_property": ["r²SCAN+SOC single point with band energies, 6 runs (16 atoms, 45 k-points): from 12 s (bands at 8 k-points) to 40 s (bands at 103 k-points) on 16 vCPUs (AMD EPYC), summing to 2.3 min.", "Gaussian-process model of a hybrid's correction to the bands, 3 runs: 2 to 3 s each on 4 vCPUs, summing to 7 s.", "HSE06+SOC single point with band energies, 2 runs (16 atoms, 18 k-points, light settings): 97 s (bands at 12 k-points) and 1.8 min (bands at 18 k-points) on 16 vCPUs (AMD EPYC).", "BoltzTraP2, band interpolation and Boltzmann transport (16 atoms, 15 bands, 237 irreducible k-points): 7 s on 4 vCPUs (Intel Xeon).", "BoltzTraP2, band interpolation and search for valleys (16 atoms, 15 bands, 237 irreducible k-points): 3 s on 4 vCPUs (Intel Xeon).", "Together these used 93 vCPU-minutes."]}}